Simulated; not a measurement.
{"formula": "Ag6ZnAl", "space_group": "P4/mmm", "property": "optical response and colour of a metal", "method": {"name": "r²SCAN", "program": "dft", "known_error": "In our tests on 21 metals, its reflectance near 633 nm missed the measured one by 4 percentage points in the median, but by 19 to 28 in copper, TiN and AuAl₂, and in an earlier test by 38 in VN."}, "notes": ["The spectrum is that of independent particles, without local fields or spin–orbit coupling. The free electrons' damping isn't calculated, but taken as 0.1 eV. The transitions between bands are smeared by 0.1 eV, and their lifetimes, which would smooth peaks and dips, are left out.", "A reflectance is a flat surface's at normal incidence, and the colour is that of its mirror reflection in daylight. They and ε are means over polarisations. The film is free-standing and has that mean ε, and the sunlight is AM1.5G. The sphere is far smaller than the wavelength, and a value for a range is a mean over photon energy.", "r²SCAN puts the filled d bands of Ag too high, so any transitions from them begin too low, in a true metal by some tenths of an eV.", "The lowest plasmon is taken as the first energy at which ε₁ rises through zero with an ε₂ under 2, or under 5 if that zero is sharp."], "caution": "The crystal's structure or ground state is in some doubt; see the notes after the results.", "values": {"unscreened_plasma_energy_of_free_electrons_eV": 8.05, "least_unscreened_plasma_energy_over_polarisations_eV": 7.9, "polarisation_of_plasmon_and_onset": "none, as they are those of the mean ε", "lowest_plasmon_eV": null, "interband_onset_eV": null, "reflectance_percent": {"450 nm": 66, "550 nm": 78, "633 nm": 78, "650 nm": 81}, "permittivity_at_633_nm": {"ε1": -14, "ε2": 8.0}, "interband_ε2": {"0.5 eV": 97, "0.75 eV": 28, "1 eV": 11, "1.25 eV": 6.1, "1.5 eV": 4.0, "2 eV": 7.9, "3 eV": 5.0, "5 eV": 3.7}, "plasmonic_quality_−ε1/ε2_at_633_nm": 1.7, "colour_CIELAB": {"L*": 90, "a*": -5, "b*": 7, "C*": 8}, "sunlight_absorbed_by_an_opaque_piece_percent": 16, "daylight_through_a_10_nm_film_percent": 37, "width_of_hyperbolic_range_eV": 0.0, "absorption_of_a_small_sphere_in_water_um2_per_um3": {"400 to 700 nm": 27, "700 to 1350 nm": 1.2}, "mean_interband_ε2_from_800_to_2500_nm": 21}, "structure": {"cell": {"a": 4.05, "c": 8.089}, "sites": [["Ag", "1a", 0, 0, 0], ["Ag", "1b", 0, 0, 0.5], ["Ag", "4i", 0, 0.5, 0.2499], ["Zn", "1c", 0.5, 0.5, 0], ["Al", "1d", 0.5, 0.5, 0.5]], "relaxed_in": "r²SCAN", "starting_structure": "a calculated one from the Alexandria database"}, "ground_state": {"method": "r²SCAN", "program": "dft", "energy_above_hull_meV_per_atom": 40, "magnetic_order": "none"}, "notes_on_the_results": {"notes": ["The free electrons' plasma energy is 8.05 eV (8.1 across c and 7.9 along c). The mean ε₁ first rises through zero at 7.45 eV, but with an ε₂ of 2.4 that is too damped to count as a plasmon. With such a loss a zero counts only if its width is under a fifth of its energy, and this one's width is more than that energy. The mean ε has no plasmon up to 22 eV.", "Up to 8 eV, the mean ε₂ of the transitions between bands has local peaks of 8.8 at 2.1 eV and 5.7 at 3.4 eV. It is already over 1 at 0.3 eV, the lowest energy that is looked at, so no onset is given.", "The absorption of a small sphere of it in water has no strong, clear peak between 0.5 and 5 eV, but rises to 111 μm² per μm³ by 5 eV. The sphere's plasmon needs ε₁ near −3.5 and a small ε₂.", "From 7.37 eV to 7.48 eV, ε₁ is negative for one polarisation and positive for another. But to count as hyperbolic it has to be larger in size than ε₂ in both, and no such range is 0.05 eV wide. Within that stretch it comes nearest at 7.43 eV, where ε is −0.02 + 2.4i across c and 0.02 + 2.4i along c.", "The remaining notes are on the crystal's structure and ground state.", "Another structure of this formula, one from OQMD in space group P-6m2, lies 8 meV per atom below the crystal."]}, "run_times": {"this_property": ["r²SCAN single point with independent-particle optics (8 atoms, 432 k-points, 107 bands, k·p interpolation between the k-points): 70 s on 4 vCPUs (AMD EPYC)."]}}